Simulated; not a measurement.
{"formula": "SrAg2Au3", "space_group": "Cmcm", "property": "optical response and colour of a metal", "method": {"name": "r²SCAN", "program": "dft", "known_error": "In our tests on 21 metals, its reflectance near 633 nm missed the measured one by 4 percentage points in the median, but by 19 to 28 in copper, TiN and AuAl₂, and in an earlier test by 38 in VN."}, "notes": ["The spectrum is that of independent particles, without local fields or spin–orbit coupling. The free electrons' damping isn't calculated, but taken as 0.1 eV. The transitions between bands are smeared by 0.1 eV, and their lifetimes, which would smooth peaks and dips, are left out.", "A reflectance is a flat surface's at normal incidence, and the colour is that of its mirror reflection in daylight. They and ε are means over polarisations. The film is free-standing and has that mean ε, and the sunlight is AM1.5G. The sphere is far smaller than the wavelength, and a value for a range is a mean over photon energy.", "r²SCAN puts the filled d bands of Ag and Au too high, so any transitions from them begin too low, in a true metal by some tenths of an eV.", "The lowest plasmon is taken as the first energy at which ε₁ rises through zero with an ε₂ under 2, or under 5 if that zero is sharp."], "values": {"unscreened_plasma_energy_of_free_electrons_eV": 4.21, "least_unscreened_plasma_energy_over_polarisations_eV": 3.44, "polarisation_of_plasmon_and_onset": "along b", "lowest_plasmon_eV": null, "interband_onset_eV": null, "reflectance_percent": {"450 nm": 54, "550 nm": 66, "633 nm": 67, "650 nm": 67}, "permittivity_at_633_nm": {"ε1": -11, "ε2": 16}, "interband_ε2": {"0.5 eV": 48, "0.75 eV": 29, "1 eV": 37, "1.25 eV": 32, "1.5 eV": 28, "2 eV": 15, "3 eV": 5.9, "5 eV": 4.6}, "plasmonic_quality_−ε1/ε2_at_633_nm": 0.65, "colour_CIELAB": {"L*": 85, "a*": -1, "b*": 10, "C*": 10}, "sunlight_absorbed_by_an_opaque_piece_percent": 36, "daylight_through_a_10_nm_film_percent": 33, "width_of_hyperbolic_range_eV": 0.0, "absorption_of_a_small_sphere_in_water_um2_per_um3": {"400 to 700 nm": 28, "700 to 1350 nm": 4.4}, "mean_interband_ε2_from_800_to_2500_nm": 33}, "structure": {"cell": {"a": 10.438, "b": 9.533, "c": 5.468}, "sites": [["Sr", "4c", 0, 0.2162, 0.25], ["Ag", "8e", 0.2639, 0, 0], ["Au", "4c", 0, 0.5588, 0.25], ["Au", "8g", 0.1885, 0.7627, 0.25]], "relaxed_in": "r²SCAN", "starting_structure": "a calculated one from the Alexandria database"}, "ground_state": {"method": "r²SCAN", "program": "dft", "energy_above_hull_meV_per_atom": 70, "magnetic_order": "none"}, "notes_on_the_results": {"notes": ["The free electrons' plasma energy is 4.21 eV (3.4 along a, 5.0 along b and 4.1 along c). The plasmon is given for light polarised along b, where the crystal conducts best. That polarisation's ε₁ first rises through zero at 6.61 eV, but with an ε₂ of 2.2 that is too damped to count as a plasmon. With such a loss a zero counts only if its width is under a fifth of its energy, and this one's width is 2.15 eV. That polarisation has no plasmon up to 23 eV. By axis, the lowest plasmons are: none under 8 eV (a zero at 3.63 eV is too damped) along a, none under 8 eV (a zero at 6.61 eV is too damped) along b and 7.56 eV (a zero at 0.79 eV is too damped) along c.", "Up to 8 eV, the mean ε₂ of the transitions between bands has a local peak of 39 at 1.1 eV. For light polarised along b, the ε₂ of the transitions between bands is already over 1 at 0.3 eV, the lowest energy that is looked at, so no onset is given.", "At 633 nm, by axis, ε is −3.0 + 18i along a, −15 + 10i along b and −14 + 21i along c. Depending on the polarisation, it reflects 56% along a, 76% along b and 70% along c, a contrast of 21 points by the unrounded values.", "The absorption of a small sphere of it in water has no strong, clear peak between 0.5 and 5 eV, but rises to 91 μm² per μm³ by 5 eV. The sphere's plasmon needs ε₁ near −3.5 and a small ε₂.", "From 6.37 eV to 7.56 eV, ε₁ is negative for one polarisation and positive for another, and that is the widest of several such stretches. But to count as hyperbolic it has to be larger in size than ε₂ in both, and no such range is 0.05 eV wide. Within that stretch it comes nearest at 6.64 eV, where ε is 0.36 + 3.0i along a, 0.07 + 2.2i along b and −0.40 + 2.2i along c."]}, "run_times": {"this_property": ["r²SCAN single point with independent-particle optics (12 atoms, 216 k-points, 194 bands, k·p interpolation between the k-points): 4.8 min on 4 vCPUs (Intel Xeon)."]}}